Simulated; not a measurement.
{"material": "amorphous Si₅₄Y₄₀B₆ oxide", "nominal_atomic_percent": {"B": 2.17, "O": 63.9, "Si": 19.49, "Y": 14.44}, "how_its_cells_were_made": "The learned potential PET-MAD-S 1.6 cooled 6 melts of about 97 atoms (starting temperature 3800 to 4500 K) at 110 to 120 K/ps, with its pressure corrected to DFT's, to 45% of their starting temperature, and then to 300 K in a few ps. VASP, in r²SCAN+rVV10 without spin, then relaxed each glass's atoms and volume at 0 K. Springs kept the hot anions from pairing. So fast a quench leaves more disorder than a real glass has, and the composition may really crystallise or unmix.", "caution": "Some of these results are doubtful; see the notes after them.", "cell": "Number 3 of 6. One cell's values scatter about the glass's.", "atoms_in_the_cell": {"B": 2, "O": 62, "Si": 19, "Y": 14}, "structure": {"method": "A learned potential's quench, last relaxed in r²SCAN+rVV10 by our DFT code.", "cubic_cell_side_angstrom": 11.02, "positions_angstrom": {"B": [[3.18, 10.04, 3.37], [10.72, 1.8, 4.7]], "O": [[0.04, 8.69, 1.46], [0.09, 0.73, 4.17], [10.94, 6.68, 10.8], [10.05, 0.38, 1.37], [10.06, 5.28, 7.86], [5.87, 2.97, 1.11], [0.6, 10.09, 8.1], [10.8, 3.33, 0.61], [7.44, 9.49, 7.81], [5.99, 1.14, 8.28], [4.48, 9.72, 3.82], [6.58, 3.44, 3.58], [2.32, 8.96, 3.29], [5.29, 6.19, 4.06], [7.33, 0.31, 1.32], [2.24, 10.56, 10.21], [10.35, 2.85, 5.27], [5.53, 1.14, 3.99], [3.12, 8.17, 7.28], [8.81, 5.34, 4.59], [5.09, 3.11, 9.52], [0.76, 6.11, 5.92], [9.56, 10.09, 6.27], [3.99, 6.06, 8.97], [9.04, 2.29, 7.8], [5.5, 7.73, 1.85], [8.06, 6.86, 7.23], [8.71, 9.9, 2.95], [2.39, 7.37, 10.85], [8.33, 0.37, 9.28], [10.09, 6.34, 2.38], [0.99, 9.21, 5.68], [3.83, 3.77, 3.55], [7.62, 7.29, 3.28], [10.83, 1.26, 9.65], [6.58, 5.39, 1.77], [6.78, 6.03, 9.29], [4.35, 0.83, 0.27], [2.89, 0.25, 2.94], [10.44, 7.84, 7.4], [8.44, 3.51, 1.76], [6.63, 10.3, 5.37], [1.73, 4.74, 10.52], [9.36, 9.07, 9.66], [8.9, 5.02, 10.67], [6.77, 9.67, 10.39], [4.37, 2.87, 6.84], [1.25, 6.44, 8.57], [3.55, 5.85, 6.29], [4.06, 10.95, 6.07], [6.64, 4.76, 6.88], [5.53, 7.21, 7.2], [3.89, 5.4, 1.33], [7.3, 2.29, 5.7], [8.56, 2.49, 10.44], [9.76, 7.89, 4.48], [2.18, 2.14, 0.0], [8.3, 1.39, 3.45], [3.43, 1.24, 8.77], [2.38, 6.14, 3.21], [8.69, 7.63, 0.62], [2.01, 3.68, 1.93]], "Si": [[10.89, 9.34, 6.87], [1.35, 3.48, 0.44], [5.15, 10.76, 4.93], [9.24, 3.68, 0.36], [1.42, 6.31, 10.16], [4.74, 2.19, 8.21], [7.95, 9.76, 9.3], [3.97, 6.8, 7.56], [8.7, 0.35, 2.22], [3.03, 4.8, 2.59], [9.15, 6.6, 3.71], [3.03, 0.92, 10.34], [9.38, 1.69, 9.25], [6.17, 6.59, 2.83], [6.99, 1.97, 4.18], [0.15, 6.34, 7.36], [6.68, 6.17, 7.67], [10.21, 7.36, 1.11], [6.89, 3.83, 2.03]], "Y": [[8.97, 6.71, 9.41], [4.94, 4.39, 5.44], [8.0, 8.53, 5.85], [3.26, 7.58, 1.7], [7.26, 9.03, 1.42], [8.84, 4.11, 6.37], [7.72, 0.58, 7.0], [2.72, 10.26, 7.66], [10.91, 9.63, 3.56], [3.96, 1.93, 2.25], [2.28, 7.33, 5.18], [5.13, 5.05, 10.44], [6.44, 1.29, 10.56], [0.04, 10.34, 10.56]]}}, "density": {"method": "The volume that VASP's r²SCAN+rVV10 gave after the learned potential's quench.", "known_error": "It was 4% from the measured density (root mean square) in 45 oxide glasses and dense films.", "g_per_cm3": 3.46}, "thermal_conductivity": {"method": "Calculated by the harmonic theory of Allen and Feldman, in r²SCAN+rVV10 without spin, by our plane-wave PAW DFT code. That relaxed the cell's atoms again at its volume, to 0.003 eV/Å, and found its force constants by perturbation theory, at 500 eV and Γ. They were interpolated to 4×4×4 wavevectors, with the long-ranged forces of the Born charges. A mode's diffusivity sums its couplings to the others by the heat flux, and we gave that sum's delta function a Gaussian's standard deviation of 1.3 meV, which is four spacings of the lower half of the modes. The modes have Bose–Einstein statistics, and the structure is frozen at every temperature. Anharmonicity, the long free paths of sound waves, any electrons' heat and a film's interfaces are left out.", "known_error": "It usually reads low, and it failed its check on films. For about 55 bulk oxide glasses at room temperature, it gave a median 0.8 of the measured value, and 0.65 to 1.1 for eight in ten. About a quarter of those were measured as diffusivities, which we multiplied by our own heat capacities. For 19 oxide and nitride films the median was 0.8 too, but that range was 0.5 to 1.6, and it predicted the changes between one laboratory's films no better than assuming none. In–Zn and In–Ga–Zn oxides read 0.45 to 0.75, and no oxide of Hf or Zr could be checked. Other temperatures are nearly unchecked, and the cold values can be much lower still, as Si₃N₄'s was at 100 K.", "at_300_k_w_per_m_k": 0.668, "along_x_y_and_z_at_300_k_w_per_m_k": [0.637, 0.658, 0.71], "by_temperature_w_per_m_k": {"100 K": 0.383, "150 K": 0.5, "200 K": 0.576, "250 K": 0.629, "300 K": 0.668, "400 K": 0.721, "500 K": 0.753, "600 K": 0.774}}, "dielectric_response": {"method": "Perturbation theory in r²SCAN+rVV10 by our DFT code, on a shifted 2×2×2 mesh, with the ions' part from the harmonic modes at Γ. One soft mode can dominate that part in a cell.", "known_error": "These weren't themselves checked against measurements. In 356 oxide cells both constants were a median 2% above those of a method in VASP, whose static constant erred by about 25% against measured oxides. That one was 1.6 to 1.8 times too high for five of nine films with much La or Zr, and only 0.4 to 0.6 of the four highest measured constants, those of Nb₂O₅, SrTa₂O₆, LaLuO₃ and a bismuth borate.", "electronic_dielectric_constant": 2.82, "static_dielectric_constant": 9.71, "mean_born_charges_e": {"B": 1.99, "O": -1.86, "Si": 3.17, "Y": 3.66}}, "notes_on_the_results": {"caution": ["In this cell, as last relaxed in r²SCAN+rVV10 by our DFT code, boron has only two neighbours within 2 Å at 1 of 2 sites. The learned potential's fast quench often leaves such atoms, which a real glass needn't have. In r²SCAN+rVV10, cells with them typically have a harmonic mode at 1,800 to 2,100 cm⁻¹, which cells without them lack."]}, "run_times": ["r²SCAN+rVV10 relaxation, perturbation theory with a field and Allen–Feldman sums in our DFT code (97 atoms): 416 s on 16 vCPUs (AMD EPYC)."]}